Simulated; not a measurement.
{"formula": "Rb4GeO4", "space_group": "P2_1/c", "property": "band gap", "method": {"name": "HSE06, without phonons or spin–orbit coupling, but for the values that name the coupling", "program": "dft", "known_error": "In our tests on crystals other than halides to which it gave 4 to 6 eV, HSE06 missed 14 measured band gaps by 0.4 eV on average, nearly always too narrow, and 28 edges of absorption by as much, either way."}, "notes": ["Coordinates of k are in the reciprocal axes of the conventional cell."], "values": {"band_gap_eV": 4.21, "gap_type": "indirect", "valence_top_at": "zone-boundary point k = (0, 0.5, 0.5)", "conduction_bottom_at": "Γ", "least_direct_gap_eV": 4.3, "least_direct_gap_at": "Γ", "band_gap_with_spin_orbit_eV": 4.21}, "structure": {"cell": {"a": 11.042, "b": 6.768, "c": 10.847, "beta": 112.43}, "sites": [["Rb", "4e", 0.0698, 0.082, 0.2074], ["Rb", "4e", 0.1545, 0.6167, 0.0735], ["Rb", "4e", 0.3755, 0.6752, 0.8924], ["Rb", "4e", 0.4163, 0.1818, 0.7864], ["Ge", "4e", 0.2389, 0.1252, 0.986], ["O", "4e", 0.0876, 0.2268, 0.9755], ["O", "4e", 0.2105, 0.5086, 0.3365], ["O", "4e", 0.311, 0.5302, 0.6287], ["O", "4e", 0.3485, 0.1739, 0.5004]], "relaxed_in": "r²SCAN", "starting_structure": "a measured one from the Crystallography Open Database"}, "ground_state": {"method": "r²SCAN", "program": "dft", "energy_above_hull_meV_per_atom": 0, "band_gap_eV": 3.25, "magnetic_order": "none"}, "notes_on_the_results": {"notes": ["Spin–orbit coupling doesn't change the gap in r²SCAN on this structure, and so is taken not to change HSE06's."]}, "run_times": {"this_property": ["HSE06 single point with band energies (36 atoms, 9 k-points, bands at 7 k-points): 38 s on 16 vCPUs (AMD EPYC).", "r²SCAN+SOC single point with band energies (36 atoms, 18 k-points, with a search for the band edges over many further k-points): 62 s on 16 vCPUs (AMD EPYC).", "Together these used 27 vCPU-minutes.", "Of these, the runs added for a study of the band edges with spin–orbit coupling (methods run: r²SCAN+SOC) used 17 vCPU-minutes.", "A calculation may also rest on runs that weren't added for it."]}}